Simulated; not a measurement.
{"material": "amorphous Ti₀.₇Hf₀.₃O₁.₄₅N₀.₃₆ on InGaSb₂", "family": "amorphous insulators on silicon, germanium and other cubic channels", "design": {"channel": "InGaSb2", "host": "Ti", "guest": "Hf", "share": 0.3, "nitrogen": 0.2}, "what": "one cell of amorphous Ti₀.₇Hf₀.₃O₁.₄₅N₀.₃₆", "formula": "Hf11Ti26N14O53", "method": "Quenched from the melt with the learned potential PET-MAD, which also gave the vibrations, and relaxed with its cell in r²SCAN (our DFT code). The gap with vibrations is from one snapshot, so its difference from the gap at rest is noisy. A gap is at Γ. It passes over one filled level for every 20 anions, and up to as many empty ones that are spread over fewer than ten atoms. The number of empty levels that are passed over is 0 in r²SCAN, 0 in HSE06, and in dielectric-dependent PBE0 0 at rest and 2 in the snapshot. So those four gaps may not all end on the same level. With no empty level passed over in each, and the same filled ones, the gaps would be 2.74, 3.72, 4.03 and 3.78 eV. Our DFT code is version 0.2.0, and VASP is version 6.6.1, in our patched build r10. PET-MAD gives forces in two ways, as the gradient of its energy and by a quicker direct prediction, which needn't agree with it. This cell was quenched with the gradient, and the glasses in the method's own check against measurements with the direct forces. The optical permittivity is from r²SCAN in VASP.", "check_against_measurements": {"summary": "This method failed its check, against internal photoemission from one group on 12 channels and photoemission from seven groups on silicon. Between channels, a change in the insulator's conduction edge over the channel's valence edge was 0.68 eV off (root mean square), where 0.5 was allowed and predicting no change gives 0.70. A change of insulator was 0.69 eV off for electrons, against 0.64, and 0.87 for holes, against 0.92. Without silica, both were about twice as far off as predicting no change. Against internal photoemission, the conduction edges of insulators other than silica lay 0.5 eV too low on silicon, on average, and 0.5 eV too high on germanium. Barriers for holes were 0.7 eV too high on average, and Al₂O₃'s and HfO₂'s on silicon 0.9 to 2.3 eV too high. Nine of the alloy channels weren't compared, SiGe among them. The channel's gap, which the barrier for electrons subtracts, is unchecked, as are the density, the permittivity and the bonds.", "properties": {}}, "caveats": ["By our own rule, a cell is partly crystallised if its cations' strongest Bragg peak is over half a perfect crystal's. Glassy ones have 0.15 to 0.4 of it, and some lie between.", "The hybrid's gaps of these glasses can miss those of real films by about 2 eV either way. Silica's is 9.9 eV against a measured 8.9 (Afanas'ev and Stesmans, 2000)."], "quench_ps": 14.1, "partly_crystallised": false, "density_g_cm3": 5.125, "optical_permittivity_zz": 5.081, "gap_ev": {"r2scan": 2.744, "hse06": 3.725, "dielectric_dependent_pbe0": 4.032, "dielectric_dependent_pbe0_with_vibrations": 3.93}, "cations": {"Hf": {"anions_around": 5.909, "median_bond_angstrom": 2.128}, "Ti": {"anions_around": 5.077, "median_bond_angstrom": 1.939}}, "largest_force_left_ev_angstrom": 0.037, "structure_from_learned_potential": {"lattice_angstrom": [[11.175, 0.0, 0.0], [0.0, 11.175, 0.0], [0.0, 0.0, 11.175]], "sites_fractional": [["O", 0.8363, 0.9247, 0.4496], ["Hf", 0.0664, 0.0226, 0.1708], ["Ti", 0.6979, 0.2778, 0.0817], ["O", 0.1072, 0.7484, 0.8613], ["Hf", 0.5745, 0.5957, 0.4283], ["O", 0.1161, 0.5582, 0.4303], ["O", 0.8105, 0.2671, 0.2227], ["Hf", 0.64, 0.9851, 0.0172], ["O", 0.2257, 0.2839, 0.4314], ["O", 0.2769, 0.4072, 0.6097], ["Ti", 0.1528, 0.0573, 0.7483], ["O", 0.3942, 0.865, 0.6832], ["N", 0.6877, 0.5836, 0.5771], ["O", 0.5195, 0.3694, 0.7812], ["Ti", 0.36, 0.6595, 0.1871], ["Ti", 0.0597, 0.278, 0.853], ["O", 0.7581, 0.465, 0.7703], ["O", 0.1548, 0.9052, 0.67], ["Ti", 0.9535, 0.8603, 0.3654], ["O", 0.6106, 0.6236, 0.9052], ["O", 0.0658, 0.8013, 0.4868], ["Ti", 0.0907, 0.6539, 0.5587], ["O", 0.1052, 0.3107, 0.0046], ["O", 0.0204, 0.4241, 0.7922], ["N", 0.1914, 0.231, 0.7556], ["O", 0.411, 0.1957, 0.3623], ["O", 0.4234, 0.8112, 0.2188], ["O", 0.9575, 0.7336, 0.0718], ["O", 0.5485, 0.9567, 0.3997], ["O", 0.4346, 0.5859, 0.7533], ["Ti", 0.8036, 0.6276, 0.6922], ["Ti", 0.8587, 0.1065, 0.9145], ["Ti", 0.5554, 0.1244, 0.3107], ["O", 0.9004, 0.4418, 0.3671], ["O", 0.3115, 0.926, 0.4658], ["N", 0.6695, 0.1687, 0.4145], ["O", 0.5691, 0.2471, 0.1911], ["Ti", 0.4693, 0.4889, 0.9007], ["O", 0.0289, 0.0883, 0.8406], ["Ti", 0.1106, 0.7344, 0.0399], ["O", 0.8449, 0.3606, 0.0163], ["O", 0.7804, 0.5758, 0.1236], ["N", 0.4397, 0.6906, 0.5121], ["N", 0.7491, 0.3375, 0.5762], ["O", 0.9225, 0.696, 0.3162], ["Ti", 0.3241, 0.0486, 0.0011], ["Hf", 0.7532, 0.509, 0.9634], ["O", 0.3781, 0.176, 0.9187], ["Ti", 0.5327, 0.7522, 0.9633], ["Ti", 0.0251, 0.5993, 0.8251], ["Hf", 0.2695, 0.8022, 0.7886], ["O", 0.9127, 0.9121, 0.2138], ["Ti", 0.3654, 0.2858, 0.7976], ["Ti", 0.8755, 0.3567, 0.6848], ["N", 0.4172, 0.5587, 0.0638], ["Ti", 0.1532, 0.2781, 0.5821], ["O", 0.0999, 0.5575, 0.9643], ["O", 0.6608, 0.7327, 0.3204], ["Ti", 0.5719, 0.8551, 0.2514], ["Ti", 0.3714, 0.5612, 0.6128], ["N", 0.3214, 0.4122, 0.9001], ["N", 0.6469, 0.8085, 0.0916], ["O", 0.0021, 0.3194, 0.5782], ["N", 0.9622, 0.5997, 0.647], ["Ti", 0.1644, 0.9496, 0.5046], ["Hf", 0.4918, 0.4237, 0.1812], ["O", 0.6086, 0.8912, 0.6089], ["O", 0.3707, 0.7627, 0.9323], ["Hf", 0.2241, 0.466, 0.0585], ["O", 0.5868, 0.8777, 0.8662], ["O", 0.1458, 0.8973, 0.0736], ["Ti", 0.4524, 0.8536, 0.5376], ["Hf", 0.752, 0.3377, 0.3837], ["O", 0.7994, 0.9555, 0.9046], ["Hf", 0.9723, 0.2988, 0.1422], ["Ti", 0.7095, 0.9082, 0.75], ["Ti", 0.3905, 0.3076, 0.5076], ["O", 0.9513, 0.1212, 0.059], ["O", 0.6295, 0.0128, 0.1989], ["N", 0.3163, 0.3514, 0.1842], ["O", 0.6309, 0.4472, 0.3175], ["Hf", 0.8088, 0.7377, 0.1686], ["O", 0.0599, 0.45, 0.1859], ["N", 0.7086, 0.1524, 0.9764], ["Ti", 0.6294, 0.4344, 0.6455], ["N", 0.6031, 0.4084, 0.022], ["N", 0.4919, 0.4452, 0.5299], ["O", 0.0837, 0.9736, 0.3497], ["O", 0.8855, 0.2414, 0.8022], ["Hf", 0.7002, 0.0139, 0.5106], ["O", 0.2542, 0.0941, 0.1496], ["O", 0.435, 0.5601, 0.2973], ["O", 0.4082, 0.2132, 0.6294], ["O", 0.4612, 0.9822, 0.0328], ["Ti", 0.0069, 0.5435, 0.3118], ["O", 0.0834, 0.1991, 0.2446], ["O", 0.1392, 0.1037, 0.5729], ["Ti", 0.2606, 0.2271, 0.2679], ["O", 0.8734, 0.6244, 0.8693], ["O", 0.7575, 0.0464, 0.6781], ["O", 0.8028, 0.7902, 0.7074], ["O", 0.2539, 0.9786, 0.8613], ["O", 0.221, 0.6558, 0.6612], ["N", 0.2005, 0.6424, 0.1558]]}, "structure_after_r2scan": {"lattice_angstrom": [[10.909, -0.225, -0.043], [-0.225, 11.301, 0.11], [-0.043, 0.11, 11.18]], "sites_fractional": [["O", 0.844, 0.9286, 0.4524], ["Hf", 0.0614, 0.0218, 0.1679], ["Ti", 0.692, 0.2765, 0.0776], ["O", 0.0985, 0.7582, 0.8623], ["Hf", 0.5738, 0.5978, 0.4292], ["O", 0.1278, 0.5633, 0.4262], ["O", 0.8062, 0.268, 0.221], ["Hf", 0.6313, 0.985, 0.0165], ["O", 0.2233, 0.2805, 0.4272], ["O", 0.2687, 0.4081, 0.5999], ["Ti", 0.1455, 0.0568, 0.7449], ["O", 0.3983, 0.8538, 0.6843], ["N", 0.683, 0.5905, 0.5833], ["O", 0.5205, 0.3672, 0.7843], ["Ti", 0.3564, 0.6579, 0.1896], ["Ti", 0.0633, 0.2811, 0.8479], ["O", 0.7559, 0.4673, 0.7709], ["O", 0.1538, 0.9062, 0.6683], ["Ti", 0.9543, 0.8567, 0.3657], ["O", 0.6138, 0.6234, 0.9054], ["O", 0.065, 0.7992, 0.4902], ["Ti", 0.086, 0.6493, 0.5541], ["O", 0.1041, 0.3087, 0.0023], ["O", 0.04, 0.4294, 0.7878], ["N", 0.1919, 0.2278, 0.7504], ["O", 0.4138, 0.196, 0.3683], ["O", 0.4187, 0.8084, 0.2325], ["O", 0.9582, 0.7345, 0.0698], ["O", 0.556, 0.9573, 0.4026], ["O", 0.4326, 0.5794, 0.7536], ["Ti", 0.8022, 0.6304, 0.6979], ["Ti", 0.8526, 0.112, 0.9085], ["Ti", 0.5589, 0.1244, 0.3153], ["O", 0.913, 0.4499, 0.3505], ["O", 0.3166, 0.932, 0.4726], ["N", 0.6786, 0.1704, 0.4167], ["O", 0.5656, 0.2491, 0.194], ["Ti", 0.4697, 0.4837, 0.8997], ["O", 0.0214, 0.0885, 0.8372], ["Ti", 0.1129, 0.7385, 0.0392], ["O", 0.8432, 0.3631, 0.0161], ["O", 0.7773, 0.5772, 0.1235], ["N", 0.4349, 0.6885, 0.509], ["N", 0.7497, 0.3498, 0.5742], ["O", 0.9296, 0.6954, 0.3124], ["Ti", 0.3109, 0.0375, 0.0071], ["Hf", 0.7581, 0.5105, 0.9641], ["O", 0.3752, 0.1676, 0.9255], ["Ti", 0.5298, 0.7446, 0.9635], ["Ti", 0.0432, 0.6013, 0.817], ["Hf", 0.2657, 0.8087, 0.7922], ["O", 0.9075, 0.908, 0.2117], ["Ti", 0.3675, 0.2747, 0.8037], ["Ti", 0.8818, 0.3746, 0.6802], ["N", 0.412, 0.5579, 0.0627], ["Ti", 0.1492, 0.2743, 0.5782], ["O", 0.1203, 0.5694, 0.9603], ["O", 0.6665, 0.7366, 0.3217], ["Ti", 0.5719, 0.8576, 0.2551], ["Ti", 0.3657, 0.5577, 0.6126], ["N", 0.3203, 0.4003, 0.901], ["N", 0.6383, 0.8069, 0.0934], ["O", 0.9976, 0.3205, 0.5714], ["N", 0.9527, 0.5855, 0.6381], ["Ti", 0.1647, 0.9511, 0.5058], ["Hf", 0.4951, 0.4255, 0.1833], ["O", 0.6157, 0.8889, 0.6106], ["O", 0.3602, 0.7589, 0.939], ["Hf", 0.2261, 0.4595, 0.0561], ["O", 0.5816, 0.8737, 0.8668], ["O", 0.1512, 0.9066, 0.067], ["Ti", 0.4553, 0.8499, 0.5386], ["Hf", 0.7623, 0.3453, 0.3817], ["O", 0.7949, 0.9584, 0.9121], ["Hf", 0.9713, 0.2955, 0.1416], ["Ti", 0.7147, 0.9051, 0.7559], ["Ti", 0.3889, 0.3088, 0.5049], ["O", 0.946, 0.1222, 0.0559], ["O", 0.6256, 0.015, 0.1966], ["N", 0.3185, 0.3486, 0.1852], ["O", 0.6348, 0.4506, 0.3236], ["Hf", 0.8048, 0.7371, 0.1705], ["O", 0.0691, 0.4443, 0.1774], ["N", 0.6993, 0.1539, 0.9708], ["Ti", 0.6278, 0.4362, 0.6471], ["N", 0.5998, 0.4074, 0.0208], ["N", 0.4879, 0.4507, 0.5325], ["O", 0.0885, 0.9671, 0.3448], ["O", 0.8887, 0.255, 0.8008], ["Hf", 0.7112, 0.0168, 0.5159], ["O", 0.2531, 0.0925, 0.1551], ["O", 0.4348, 0.5586, 0.2966], ["O", 0.4035, 0.2182, 0.6305], ["O", 0.4489, 0.9722, 0.0348], ["Ti", 0.0298, 0.5545, 0.2948], ["O", 0.0786, 0.1927, 0.2441], ["O", 0.1296, 0.1015, 0.5693], ["Ti", 0.2611, 0.2227, 0.2691], ["O", 0.888, 0.6168, 0.867], ["O", 0.7676, 0.046, 0.6854], ["O", 0.8116, 0.7917, 0.7194], ["O", 0.2516, 0.9796, 0.8547], ["O", 0.2027, 0.65, 0.6764], ["N", 0.1892, 0.6453, 0.1728]]}, "run_times": ["r²SCAN and HSE06 on the channel's crystal in our DFT code (8 atoms): 296 s on 16 vCPUs (Intel Xeon).", "melt and quench of the insulator on the channel with PET-MAD, 10 runs (268 atoms): 1,171 to 1,939 s each on 16 vCPUs (AMD EPYC).", "r²SCAN relaxation of the stack in our DFT code, 10 runs (268 atoms): 574 to 1,452 s each on 16 vCPUs (AMD EPYC, Intel Xeon).", "melt, quench and vibrations of the glass with PET-MAD, on its energy's gradient, 6 runs (104 atoms): 2,185 to 4,275 s each on 4 vCPUs (AMD EPYC, Intel Xeon).", "r²SCAN relaxation of the glass in our DFT code, 6 runs (104 atoms): 189 to 684 s each on 16 vCPUs (AMD EPYC).", "levels of the glass in our DFT code, once with HSE06 and twice with dielectric-dependent PBE0, 6 runs (104 atoms): 387 to 949 s each on 16 vCPUs (AMD EPYC, Intel Xeon)."]}